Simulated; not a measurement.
{"formula": "Ni3Ga2Al2", "space_group": "R-3m", "property": "a calculation that gave no result", "of": {"calculation": "a search for hops in a learned potential", "settings": {"ion": "Ni", "by": "vacancy"}}, "method": {"name": "a search for hops in a learned potential, for the crystal as relaxed in r²SCAN", "program": "UPET 0.3.1, and the DFT code"}, "structure": {"cell": {"a": 4.031, "c": 19.341}, "sites": [["Ni", "3a", 0, 0, 0], ["Ni", "6c", 0, 0, 0.2538], ["Ga", "6c", 0, 0, 0.1292], ["Al", "6c", 0, 0, 0.3793]], "relaxed_in": "r²SCAN", "starting_structure": "a calculated one from the Alexandria database"}, "ground_state": {"method": "r²SCAN", "program": "dft", "energy_above_hull_meV_per_atom": 35, "magnetic_order": "none"}, "notes_on_the_results": {"notes": ["No barrier is given for Ni by vacancies, since the lowest path that was found between Ni's own sites needs a hop of 4.10 Å, while Ga's lie 2.41 Å from them, so that a cycle of jumps through those, which isn't tried, may be lower. So DFT had no sound path to calculate. The search ran in the learned potential PET-MAD, in a supercell of 112 atoms that repeats every 11.3 Å, with the crystal's lattice held. The vacancy and its saddles were then relaxed again in a cell of 224 atoms (15.9 Å), whose energies are given. The vacancy is lowest at Ni2. It is 0.18 eV higher at Ni1. Energies are counted from the vacancy's lowest form. The vacancy's lowest hops are one from Ni2 to Ni2, of 4.10 Å along ⟨2 −2 1⟩, with its saddle at 2.35 eV; one from Ni2 to Ni2, of 5.75 Å, at 2.44 eV; one from Ni2 to Ni1, of 2.79 Å, at 2.49 eV; one from Ni2 to Ni2, of 3.86 Å along ⟨2 −2 1⟩, at 2.88 eV; one from Ni2 to Ni1, of 4.90 Å, at 3.08 eV. Of 8 candidate hops, all were followed to a saddle, and 1 of those proved to be several hops in a row. As the potential relaxes them, without DFT, the hops that it followed to a saddle cross the crystal in the ab plane at 2.35 eV, which fails a check and may be far off. That figure doesn't count as a value. Every barrier, place, length and energy here, but the perfect crystal's, comes from structures that the learned potential relaxed and DFT didn't. Within one search, any second potential only recalculates the energies, with no atom moved, and its figures aren't given here."]}, "run_times": {"this_calculation": ["The learned potential PET-MAD, relaxations and nudged elastic bands for a vacancy's hops, then single points of the smaller cell in PET-OMat (111 atoms, at least 8 paths, minima and saddles relaxed again with 223 atoms): 2.0 h on 16 vCPUs (AMD EPYC)."]}}